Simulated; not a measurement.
{"formula": "Ba8Cr3N8", "space_group": "C2/m", "property": "band gap and magnetic moments under pressure", "method": {"name": "r²SCAN, from cells of slightly less and more volume with the shape and atoms relaxed, at 0 K", "program": "dft", "known_error": "In our tests of r²SCAN on nine mostly stiff crystals without moments, the gap's dE/d ln V was on average 1.0 eV from the measured one and its dE/dP 7 meV per GPa, though a soft crystal's error per GPa can be many times that, and those tests say nothing of a magnet's slopes."}, "notes": ["The remaining notes are on the crystal's structure and ground state.", "r²SCAN can choose the wrong magnetic order, or give one to a crystal that really has none.", "r²SCAN puts the magnetic metals Cr, Fe and Co too low in energy beside many of their compounds, so this crystal's energy above the hull may be too high."], "caution": "Some of these results are doubtful; see the notes after them.", "values": {"gap_slope_with_pressure_meV_per_GPa": -0.6, "gap_slope_with_log_volume_eV": 0.03, "least_direct_gap_slope_with_log_volume_eV": 0.69, "log_moment_slope_with_log_volume": 0.96, "hydrostatic_bulk_modulus_GPa": 46.4}, "structure": {"cell": {"a": 20.214, "b": 5.61, "c": 8, "beta": 106.86}, "sites": [["Ba", "4i", 0.0989, 0, 0.4446], ["Ba", "4i", 0.1675, 0, 0.9664], ["Ba", "4i", 0.2995, 0, 0.6988], ["Ba", "4i", 0.4687, 0, 0.2273], ["Cr", "2a", 0, 0, 0], ["Cr", "4i", 0.3132, 0, 0.2994], ["N", "4i", 0.023, 0, 0.8025], ["N", "4i", 0.233, 0, 0.3332], ["N", "4i", 0.3192, 0, 0.0918], ["N", "4i", 0.387, 0, 0.4745]], "relaxed_in": "r²SCAN", "starting_structure": "a guess, made by putting other elements into a known structure and scaling its cell"}, "ground_state": {"method": "r²SCAN", "program": "dft", "energy_above_hull_meV_per_atom": 83, "band_gap_eV": 0.22, "magnetic_order": "antiferromagnetic"}, "notes_on_the_results": {"notes": ["With 1% less and more volume (steps of 0.01 in ln V), and the shape and atoms relaxed, in the same magnetic order, the pressure changes by +0.48 and −0.45 GPa, which is a bulk modulus of 46.4 GPa. Each 1% of volume changes a by 0.46%, b by 0.13% and c by 0.47%, and the angles too.", "The r²SCAN gap changes by −1 meV when squeezed and by 0 meV when stretched, so dE/d ln V is 0.03 eV and dE/dP is −0.6 meV per GPa.", "The least direct gap changes by −7 meV when squeezed and by +6 meV when stretched, so its dE/d ln V is 0.69 eV and its dE/dP is −14.9 meV per GPa.", "The integral of the spin density's size, which is 0.19 μB per atom, changes by −0.97% when squeezed and by +0.95% when stretched, so d ln m/d ln V is 0.96.", "A slope of under 1 eV in the volume is within the method's error, so even its sign is unsure.", "The remaining notes are on the crystal's structure and ground state.", "In its magnetic order, a distortion strains the crystal by up to 0.5% and shifts atoms by up to 0.03 Å, which is averaged out in the structure that is given.", "Calculated moments can open a gap as narrow as this crystal's in one that is really a metal, as r²SCAN's do in TaSe₂, though a real gap may also be wider."]}, "run_times": {"this_property": ["r²SCAN relaxation in a fixed cell, 11 runs (38 atoms, 48 k-points, spin-polarised): from 58 s (1 step) to 3.1 min (4 steps) on 16 vCPUs (Intel Xeon), summing to 23 min.", "r²SCAN single point with band energies, 3 runs (38 atoms, 48 k-points, bands at 128 k-points, spin-polarised): 3.2 to 3.5 min each on 16 vCPUs (Intel Xeon), summing to 9.8 min.", "Together these used 8.7 vCPU-hours."]}}